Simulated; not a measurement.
{"formula": "SrCoO3", "space_group": "Pm-3m", "property": "surface energy and work function", "of": {"face": "(2 1 0)", "terminations": ["O (out of CoO2), with Sr (out of SrO) at 0.85 Å and CoO2 at 1.70 Å beneath it as cut", "O (out of SrO), with CoO (out of CoO2) at 0.85 Å and SrO at 1.70 Å beneath it as cut"]}, "method": {"name": "r²SCAN on a slab", "program": "dft", "known_error": "In our r²SCAN tests on four faces of Fe and Ni, work functions were 0.25 to 1.0 eV too low, and Fe's mean surface energy matched measurement; other magnets' are untested."}, "notes": ["The slab was started in the crystal's magnetic order, and no other was tried at the face.", "The surface stress is rough: in our test on one face of a metal, it went from 0.8 to 1.9 N/m with the mesh and the thickness.", "The moments are sizes, for each element's outermost atoms, however deep those lie. Each is within a sphere whose radius is about 0.4 of its atom's shortest bond, so a change in that bond at the face changes the value by that alone.", "The cut isn't flat, but goes round some atoms.", "The cut breaks 30.9 Sr–O (2.69 Å) and 9.3 Co–O (1.90 Å) bonds per nm², for the two new faces together.", "The slab's two sides differ, so its energy and stress are their means, and any pair of numbers is in the order of the terminations.", "The slab's atoms weren't shaken in DFT, so any distortion that orders the orbitals at the face may have been missed. In our tests with a U on six faces whose ions have a choice of orbitals, shaking lowered two surface energies, by 12 and 23%.", "The slab is bare and stoichiometric. A learned potential (PET-OMat) chose its cut and starting positions, from which r²SCAN relaxed it, with its middle held. A reconstruction may have been missed, and no other thickness was tried.", "The remaining notes are on the crystal's structure and ground state.", "A real form can lie above another if it is made at high pressure or temperature. DFT can also misrank two forms, as r²SCAN puts rutile above anatase, and hcp Co above bcc.", "Without a U, r²SCAN can turn an insulating oxide or halide with moments into a metal.", "r²SCAN can give a metal moments that are too large, or that the real one lacks, and can choose the wrong order."], "caution": "Some of these results are doubtful; see the notes after them.", "values": {"mean_surface_energy_J_per_m2": 1.03, "work_function_eV": [4.68, 5.97], "mean_tensile_surface_stress_averaged_over_directions_N_per_m": 0.6, "outer_atoms_move_out_from_slab_middle_A": [{"O": -0.19}, {"O": -0.11}], "moment_within_spheres_of_topmost_atoms_μB": [{"Co": 2.01}, {"Co": 2.13}], "their_moment_within_spheres_in_the_crystal_μB": [{"Co": 2.28}, {"Co": 2.28}]}, "structure": {"cell": {"a": 3.803}, "sites": [["Sr", "1a", 0, 0, 0], ["Co", "1b", 0.5, 0.5, 0.5], ["O", "3c", 0, 0.5, 0.5]], "relaxed_in": "r²SCAN", "starting_structure": "a measured one from the Crystallography Open Database", "slab": {"atoms": 35, "thickness_A": 11.9, "surface_cell": {"a": 3.8, "b": 8.5, "gamma": 90.0}}}, "ground_state": {"method": "r²SCAN", "program": "dft", "energy_above_hull_meV_per_atom": 95, "magnetic_order": "ferromagnetic"}, "notes_on_the_results": {"notes": ["In r²SCAN+U (U = 2.3 eV on Co) the crystal is a metal. Here it's relaxed and cut without the U, which our slabs keep only for closed shells, or for magnets with a clear gap. The slab's d or f electrons may still have settled in other orbitals than the crystal's, which isn't checked directly.", "Another cut of this face gives 0.98 J/m².", "The remaining notes are on the crystal's structure and ground state.", "The crystal lies 95 meV per atom above another structure of this formula, one built by analogy with a form of BaSr₃Co₄O₁₂, in space group Pnma.", "The Co ions lie on a symmetry axis and, by a rough count from the net moment, may have their d level partly filled. Uniform strains that split it led to no clearly lower state, but no run started from a Jahn–Teller distortion that alternates from ion to ion. So r²SCAN could have missed a gap that needs such a distortion, or an order of the orbitals or charges."]}, "run_times": {"this_property": ["The learned potential PET-OMat, first guess at the structure, which DFT may not use (5 atoms): 7 s on 4 vCPUs (AMD EPYC).", "The learned potential PET-OMat, screening and relaxations of candidate slabs, 3 runs (at most 96 atoms): from 73 s (1 face) to 4.8 min (7 faces) on 16 vCPUs, summing to 7.5 min.", "r²SCAN relaxation in a fixed cell, 3 runs (spin-polarised, cell with vacuum): from 29 s (15 atoms, 100 k-points, 6 steps) to 8.6 min (70 atoms, 25 k-points, 11 steps) on 16 vCPUs (AMD EPYC), summing to 12 min.", "r²SCAN single point, 4 runs (spin-polarised): from 23 s (15 atoms, 225 k-points, cell with vacuum) to 7.6 min (70 atoms, 56 k-points, cell with vacuum) on 16 vCPUs (AMD EPYC), summing to 13 min.", "r²SCAN single point, 2 runs (5 atoms, spin-polarised): 23 s (4,050 k-points) and 57 s (4,095 k-points) on 4 vCPUs (AMD EPYC).", "Together these used 8.9 vCPU-hours.", "These runs were for 3 cuts of its faces together."]}}